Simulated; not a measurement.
{"formula": "Pt3GeBi2", "space_group": "Cmcm", "property": "relaxed structure and formation energy", "method": {"name": "r²SCAN", "program": "dft", "known_error": "On compounds other than oxides and halides in our tests, it missed measured formation enthalpies by 0.06 eV per atom and volumes by 1.6% on average. Its competing phases and elements may have used any of our builds. Put on one zero, their energies agreed within 0.13 meV per atom in nine of ten, but about one magnetic run in fifty ended in another state."}, "notes": ["A learned potential took the relaxation's first steps, and DFT finished it. No distortion of lower symmetry was looked for, except any that an order of spins or orbitals brings, so the crystal may be unstable against one.", "The values with spin–orbit coupling rest on a further run, with no atom moved. All the others leave it out. In our tests on four compounds of Pb, formation energies lay 0.12 eV per atom below measured enthalpies on average without the coupling, and 0.03 below with it.", "The hull is built from a list of measured and predicted phases of these elements, in the same method. Most of those were relaxed by a learned potential and then loosely by DFT, which in a few left the potential's cell as it was.", "In our tests the cohesive energies of 22 transition metals missed by 0.4 eV per atom on average, and a compound carries its elements' errors in proportion.", "Without spin–orbit coupling, which lowers free atoms of Tl, Pb, Bi and Po, the cohesive energy is too high.", "The states at the Fermi level are averaged over about 0.1 eV.", "A label such as Pt1 counts that element's sites, in the structure's order.", "The formation energy is relative to fcc Pt, diamond Ge and rhombohedral Bi.", "Our list of phases has no other structure of this formula, so none was compared."], "values": {"formation_energy_eV_per_atom": -0.308, "energy_above_hull_meV_per_atom": 44, "cohesive_energy_eV_per_atom": 4.56, "band_gap_eV": 0.0, "states_at_fermi_level_per_eV_per_atom": 0.37, "unenhanced_sommerfeld_coefficient_mJ_per_K2_per_mol_of_atoms": 0.87, "density_g_per_cm3": 14.32, "volume_Å3_per_atom": 20.8, "magnetic_order": "none", "formation_energy_with_spin_orbit_eV_per_atom": -0.213, "band_gap_with_spin_orbit_eV": 0.0, "states_at_fermi_level_with_spin_orbit_per_eV_per_atom": 0.39, "dimensions_of_bonding": 3, "is_polar": false, "nearest_neighbours_Å": {"Pt–Ge": 2.55, "Pt–Bi": 2.85}, "neighbours": {"Pt1": "2 Ge at 2.62 Å, 2 Pt at 2.79 Å and 4 Bi at 2.85 Å", "Pt2": "2 Ge at 2.55 Å, 3 Pt (2 at 2.79 and 1 at 3.06 Å) and 4 Bi (2 at 2.89 and 2 at 3.01 Å)", "Ge": "6 Pt (4 at 2.55 and 2 at 2.62 Å)", "Bi": "6 Pt (2 at 2.85, 2 at 2.89 and 2 at 3.01 Å)"}, "shortest_distances_of_other_pairs_Å": {"Bi–Bi": 3.5, "Ge–Bi": 3.66}, "lowest_mixture_of_other_formulas": [{"formula": "PtBi2", "space_group": "Pbca", "share_of_atoms": 0.5, "formation_energy_eV_per_atom": -0.276, "structure_is_from": "the Materials Project"}, {"formula": "Pt2Ge", "space_group": "I4/mmm", "share_of_atoms": 0.5, "formation_energy_eV_per_atom": -0.428, "structure_is_by_analogy": true}], "energy_above_that_mixture_meV_per_atom": 44}, "structure": {"cell": {"a": 12.086, "b": 7.397, "c": 5.584}, "sites": [["Pt", "4a", 0, 0, 0], ["Pt", "8e", 0.3733, 0, 0], ["Ge", "4c", 0, 0.3001, 0.25], ["Bi", "8g", 0.178, 0.8315, 0.25]], "relaxed_in": "r²SCAN", "before_relaxation": {"source": "a calculated one from the Alexandria database", "space_group": "Cmcm", "cell": {"a": 12.176, "b": 7.471, "c": 5.629}, "sites": [["Pt", "4a", 0, 0, 0], ["Pt", "8e", 0.3742, 0, 0], ["Ge", "4c", 0, 0.2976, 0.25], ["Bi", "8g", 0.1791, 0.8324, 0.25]]}}, "notes_on_the_results": {"notes": ["No lower state came from starting with parallel spins."]}, "run_times": {"relaxation_and_ground_state": ["The learned potential PET-MAD, first guess at the structure, which DFT may not use (12 atoms): 10 s on 4 vCPUs (Intel Xeon).", "r²SCAN single point, 4 runs (12 atoms): from 12 s (120 k-points, light settings) to 29 s (120 k-points, spin-polarised, light settings) on 4 vCPUs (AMD EPYC), summing to 70 s.", "r²SCAN single point (12 atoms, 360 k-points): 11 s on 16 vCPUs (AMD EPYC).", "r²SCAN relaxation (12 atoms, 160 k-points, 6 steps): 15 s on 16 vCPUs (AMD EPYC).", "r²SCAN single point with band energies (12 atoms, 192 k-points, bands at 166 k-points): 19 s on 16 vCPUs (AMD EPYC).", "r²SCAN single point with density of states (12 atoms, 90 k-points, 720-point k-mesh for the density of states): 10 s on 16 vCPUs (AMD EPYC).", "r²SCAN+SOC single point with density of states (12 atoms, 90 k-points, 720-point k-mesh for the density of states): 28 s on 16 vCPUs (AMD EPYC).", "Together these used 27 vCPU-minutes."]}}